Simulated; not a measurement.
{"formula": "Na2PaS3", "space_group": "C2/m", "property": "altermagnetism and spin splitting", "method": {"name": "r²SCAN", "program": "dft", "known_error": "Its classing of a given order agreed with a second analysis for all 137 antiferromagnets in our tests, so it is as sure as the calculated order and structure."}, "notes": ["The values leave out spin–orbit coupling.", "The remaining notes are on the crystal's structure and ground state.", "Few compounds of Pa have been made, so a missing competing phase is likelier than usual.", "A partly filled 5f shell has several states in r²SCAN, and a calculation can end in one that is up to 0.1 eV per atom above the lowest, with another gap and another ranking of the magnetic orders.", "The moments on protactinium are the spins alone, without the orbital moment, which opposes the spin and is usually as large or larger. The real moments on protactinium, and their order, may be quite different, or they may vanish.", "r²SCAN puts the filled 5f levels of protactinium too high and the empty ones too low, so the real gap may be much wider than r²SCAN's.", "With spin–orbit coupling a gap in r²SCAN is usually too narrow, so it needn't be nearer the real one than the gap without.", "r²SCAN can choose the wrong magnetic order, or give one to a crystal that really has none."], "structure": {"cell": {"a": 7.061, "b": 12.217, "c": 7.004, "beta": 109.77}, "sites": [["Na", "2a", 0, 0, 0], ["Na", "2d", 0, 0.5, 0.5], ["Na", "4g", 0, 0.3395, 0], ["Pa", "4h", 0, 0.1673, 0.5], ["S", "4i", 0.2252, 0, 0.7335], ["S", "8j", 0.2455, 0.1766, 0.2686]], "relaxed_in": "r²SCAN", "starting_structure": "a calculated one from the Alexandria database"}, "values": {"is_altermagnet": false, "largest_spin_moment_within_a_sphere_μB": 0.93}, "ground_state": {"method": "r²SCAN", "program": "dft", "energy_above_hull_meV_per_atom": 0, "magnetic_order": "antiferromagnetic"}, "notes_on_the_results": {"notes": ["In the calculated order, spins are opposed in all of the Pa–Pa pairs at 4.07 Å and in all at 4.09 Å. The real crystal's pattern can be another.", "It isn't an altermagnet, since an inversion takes one spin's atoms to the other's, which makes the two spins' bands the same at every k-point. None of the orders that were searched is one."]}}